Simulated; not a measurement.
{"formula": "TiRu4Si3", "space_group": "Pmmm", "property": "relaxed structure and formation energy", "method": {"name": "r²SCAN", "program": "dft", "known_error": "On alloys and other crystals with few anions or none in our tests, it missed measured formation enthalpies by 0.05 eV per atom and volumes by 1.5% on average. Its competing phases and elements may have used any of our builds. Put on one zero, their energies agreed within 0.13 meV per atom in nine of ten, but about one magnetic run in fifty ended in another state."}, "notes": ["A learned potential took the relaxation's first steps, and DFT finished it. No distortion of lower symmetry was looked for, except any that an order of spins or orbitals brings, so the crystal may be unstable against one.", "The hull is built from a list of measured and predicted phases of these elements, in the same method. Most of those were relaxed by a learned potential and then loosely by DFT, which in a few left the potential's cell as it was.", "In our tests the cohesive energies of 22 transition metals missed by 0.4 eV per atom on average, and a compound carries its elements' errors in proportion.", "The states at the Fermi level are averaged over about 0.1 eV.", "A label such as Ru1 counts that element's sites, in the structure's order.", "The formation energy is relative to ω-Ti (lower in r²SCAN than its usual form), hcp Ru and diamond Si.", "Our list of phases has no other structure of this formula, so none was compared."], "structure": {"cell": {"a": 2.969, "b": 4.16, "c": 8.294}, "sites": [["Ti", "1a", 0, 0, 0], ["Ru", "1f", 0.5, 0.5, 0], ["Ru", "1h", 0.5, 0.5, 0.5], ["Ru", "2s", 0.5, 0, 0.2577], ["Si", "1c", 0, 0, 0.5], ["Si", "2r", 0, 0.5, 0.2493]], "relaxed_in": "r²SCAN", "before_relaxation": {"source": "a calculated one from the Alexandria database", "space_group": "Pmmm", "cell": {"a": 2.991, "b": 4.192, "c": 8.366}, "sites": [["Ti", "1a", 0, 0, 0], ["Ru", "1f", 0.5, 0.5, 0], ["Ru", "1h", 0.5, 0.5, 0.5], ["Ru", "2s", 0.5, 0, 0.2574], ["Si", "1c", 0, 0, 0.5], ["Si", "2r", 0, 0.5, 0.2485]]}}, "values": {"formation_energy_eV_per_atom": -0.752, "energy_above_hull_meV_per_atom": 62, "cohesive_energy_eV_per_atom": 6.24, "band_gap_eV": 0.0, "states_at_fermi_level_per_eV_per_atom": 0.15, "unenhanced_sommerfeld_coefficient_mJ_per_K2_per_mol_of_atoms": 0.34, "density_g_per_cm3": 8.69, "volume_Å3_per_atom": 12.81, "magnetic_order": "none", "dimensions_of_bonding": 3, "is_polar": false, "nearest_neighbours_Å": {"Ru–Si": 2.5, "Ti–Ru": 2.56}, "neighbours": {"Ti": "8 Ru (4 at 2.56 and 4 at 2.60 Å), 4 Si at 2.93 Å and 2 Ti at 2.97 Å", "Ru1": "4 Si at 2.55 Å, 4 Ti at 2.56 Å and 6 Ru (2 at 2.97 and 4 at 2.98 Å)", "Ru2": "8 Si (4 at 2.55 and 4 at 2.56 Å) and 6 Ru (4 at 2.89 and 2 at 2.97 Å)", "Ru3": "6 Si (2 at 2.50 and 4 at 2.56 Å), 2 Ti at 2.60 Å and 6 Ru (2 at 2.89, 2 at 2.97 and 2 at 2.98 Å)", "Si1": "8 Ru (4 at 2.50 and 4 at 2.56 Å) and 6 Si (4 at 2.94 and 2 at 2.97 Å)", "Si2": "8 Ru (4 at 2.55 and 4 at 2.56 Å), 2 Ti at 2.93 Å and 4 Si (2 at 2.94 and 2 at 2.97 Å)"}, "lowest_mixture_of_other_formulas": [{"formula": "RuSi", "space_group": "P2_13", "share_of_atoms": 0.5, "formation_energy_eV_per_atom": -0.66, "structure_is_from": "the Materials Project"}, {"formula": "Ru2TiSi", "space_group": "Fm-3m", "share_of_atoms": 0.5, "formation_energy_eV_per_atom": -0.968, "structure_is_from": "the Materials Project"}], "energy_above_that_mixture_meV_per_atom": 62}, "notes_on_the_results": {"notes": ["No lower state came from starting with parallel spins.", "It has no gap, as the valence and conduction bands overlap, by at least 0.61 eV."]}, "run_times": {"relaxation_and_ground_state": ["The learned potential PET-MAD, first guess at the structure, which DFT may not use (8 atoms): 18 s on 4 vCPUs (AMD EPYC).", "r²SCAN single point, 5 runs (8 atoms): from 8 s (80 k-points, spin-polarised) to 19 s (840 k-points) on 4 vCPUs (AMD EPYC), summing to 58 s.", "r²SCAN relaxation, 2 runs (8 atoms, 5 steps): 9 s (378 k-points) and 12 s (840 k-points) on 16 vCPUs (AMD EPYC).", "r²SCAN single point with band energies, 2 runs (8 atoms, 420 k-points): 9 s (bands at 350 k-points) and 14 s (bands at 1,157 k-points) on 16 vCPUs (AMD EPYC).", "r²SCAN single point with band energies, 2 runs (8 atoms, 420 k-points): 12 s (bands at 34 k-points) and 12 s (bands at 20 k-points) on 4 vCPUs (AMD EPYC).", "Together these used 18 vCPU-minutes."]}}